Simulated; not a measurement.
{"formula": "Hf6Zr2Mn", "space_group": "P-62m", "property": "magnetic ground state among collinear orders", "method": {"name": "r²SCAN", "program": "dft", "known_error": "On metals of V to Ni other than oxides and halides in our tests, it told rightly whether a magnet has a net moment or is an antiferromagnet in 82 of 96, made strong magnets' net moments 14% too large on average, and gave moments to 13 of 22 that have no magnetic order. Its competing phases and elements may have used any of our builds. Put on one zero, their energies agreed within 0.13 meV per atom in nine of ten, but about one magnetic run in fifty ended in another state."}, "notes": ["The moments are spins alone, and a site's is that within a sphere whose radius is about 0.4 of its atom's shortest bond.", "A label such as Hf1 counts that element's sites, in the structure's order.", "The values with spin–orbit coupling rest on a further run, with no atom moved and the spins started along c. All the others leave it out.", "Plain r²SCAN's moments in the antiferromagnetic metals that we tested were about right where the measured ones are large, but 1 to 2 μB too high where those are about 2 μB or less. Plain r²SCAN also gives moments, small or large, to many metals that have no magnetic order."], "caution": "Some of these results are doubtful; see the notes after them.", "structure": {"cell": {"a": 8.452, "c": 3.163}, "sites": [["Hf", "3f", 0.29, 0, 0], ["Hf", "3g", 0.6468, 0, 0.5], ["Zr", "2c", "1/3", "2/3", 0], ["Mn", "1b", 0, 0, 0.5]], "relaxed_in": "r²SCAN", "starting_structure": "a calculated one from the Alexandria database"}, "values": {"magnetic_order": "antiferromagnetic", "kind_of_order_is_decided_in_this_method": false, "net_moment_μB_per_formula_unit": 0.0, "site_moments_μB": {"Hf1": [0.12, -0.12, 0.0], "Hf2": [0.04, -0.04], "Zr": [0.09, -0.09, 0.0], "Mn": [3.73, -3.73]}, "with_spin_orbit": {"sizes_of_spin_moments_μB": {"Mn": 3.72}}, "without_it_on_the_same_k_points": {"sizes_of_spin_moments_μB": {"Mn": 3.72}}, "list_of_orders": [{"order": "spins opposed in none of the Mn–Mn pairs at 3.15 Å and 2/3 at 8.47 Å", "energy_meV_per_magnetic_atom": -2.5}, {"order": "parallel spins", "energy_meV_per_magnetic_atom": 0}, {"order": "spins opposed in none of the Mn–Mn pairs at 3.15 Å and 1/3 at 8.47 Å", "energy_meV_per_magnetic_atom": 1.0}, {"order": "the ground state's order (spins opposed in half of the Mn–Mn pairs at 3.15 Å and none at 8.47 Å)", "energy_meV_per_magnetic_atom": 16.2}, {"order": "spins opposed in all of the Mn–Mn pairs at 3.15 Å and 2/3 at 8.47 Å", "energy_meV_per_magnetic_atom": 32}]}, "ground_state": {"method": "r²SCAN", "program": "dft", "energy_above_hull_meV_per_atom": 79}, "notes_on_the_results": {"notes": ["By their coarse meshes of k-points, the list's energies can be several meV off.", "The magnetic order is undecided, since the lowest states are too close to rank with confidence. One of them has a net moment of 4.1 μB per formula unit, and the values are for another. Spins are opposed in half of the Mn–Mn pairs at 3.16 Å. The spins form (001) layers 3.2 Å apart, two up and two down.", "This is the lowest state found from seven collinear starts. The list's distances and energies, per Mn, are from rougher runs with fewer k-points, on the structure relaxed from parallel spins. With the two compared states relaxed and with the full k-points, this state lies 0.9 meV per Mn below parallel spins. The order that is lowest in the list ends 0.3 meV per Mn above this one. The list leaves out further states, from +22 up.", "In its magnetic order, a distortion shifts atoms by up to 0.08 Å, which is averaged out in the structure that is given."]}}